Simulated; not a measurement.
{"formula": "GdMoC2", "space_group": "Pnma", "property": "magnetic moments under pressure", "method": {"name": "r²SCAN, from cells of slightly less and more volume with the shape and atoms relaxed, at 0 K", "program": "dft", "known_error": "In our tests of r²SCAN on three strongly magnetic metals, the net moment's fall with pressure was within 12% of the measured one in two of them, but three times too small in YFe₂, and in 29 crystals whose d ln m/d ln V was 1 or more, another meta-GGA found no magnetic order in half, and typically differed by a factor of two in the rest."}, "notes": ["The remaining notes are on the crystal's structure and ground state.", "r²SCAN can choose the wrong magnetic order in a metal."], "caution": "The crystal's structure or ground state is in some doubt; see the notes after the results.", "values": {"log_moment_slope_with_log_volume": 0.03, "hydrostatic_bulk_modulus_GPa": 197}, "structure": {"cell": {"a": 5.732, "b": 3.438, "c": 10.771}, "sites": [["Gd", "4c", 0.0861, 0.25, 0.1383], ["Mo", "4c", 0.4052, 0.25, 0.8904], ["C", "4c", 0.157, 0.25, 0.7519], ["C", "4c", 0.2161, 0.25, 0.4795]], "relaxed_in": "r²SCAN", "starting_structure": "a calculated one from the Materials Project"}, "ground_state": {"method": "r²SCAN", "program": "dft", "energy_above_hull_meV_per_atom": 31, "magnetic_order": "antiferromagnetic", "kind_of_order_is_decided_in_this_method": false}, "notes_on_the_results": {"notes": ["With 2% less and more volume (steps of 0.02 in ln V), and the shape and atoms relaxed, in the same magnetic order, the pressure changes by +4.11 and −3.76 GPa, which is a bulk modulus of 197 GPa. Each 1% of volume changes a by 0.28%, b by 0.45% and c by 0.27%.", "The integral of the spin density's size, which is 1.81 μB per atom, changes by −0.06% when squeezed and by +0.06% when stretched, so d ln m/d ln V is 0.03.", "The remaining notes are on the crystal's structure and ground state.", "The magnetic order is undecided, since the lowest states are too close to rank with confidence."]}, "run_times": {"this_property": ["r²SCAN relaxation in a fixed cell, 8 runs (16 atoms, 448 k-points, spin-polarised): from 48 s (3 steps) to 2.7 min (6 steps) on 16 vCPUs, summing to 12 min."]}}